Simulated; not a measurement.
{"formula": "Ti4Sn2C", "space_group": "I4/mmm", "property": "relaxed structure and formation energy", "method": {"name": "r²SCAN", "program": "dft", "known_error": "On alloys and other crystals with few anions or none in our tests, it missed measured formation enthalpies by 0.05 eV per atom and volumes by 1.5% on average. Its competing phases and elements may have used any of our builds. Put on one zero, their energies agreed within 0.13 meV per atom in nine of ten, but about one magnetic run in fifty ended in another state."}, "notes": ["A learned potential took the relaxation's first steps, and DFT finished it. No distortion of lower symmetry was looked for, except any that an order of spins or orbitals brings, so the crystal may be unstable against one.", "The values with spin–orbit coupling rest on a further run, with no atom moved. All the others leave it out.", "The hull is built from a list of measured and predicted phases of these elements, in the same method. Most of those were relaxed by a learned potential and then loosely by DFT, which in a few left the potential's cell as it was.", "In our tests the cohesive energies of 22 transition metals missed by 0.4 eV per atom on average, and a compound carries its elements' errors in proportion.", "The states at the Fermi level are averaged over about 0.1 eV.", "A label such as Ti1 counts that element's sites, in the structure's order.", "Our list of phases has no other structure of this formula, so none was compared.", "r²SCAN puts grey tin, the reference for Sn, about 0.1 eV per atom too far below white tin, the metal (against the real difference in Mehl et al., arXiv:2010.07168). So a metal's formation energy can be about 0.1 eV too high for each Sn atom, as our fit to measured intermetallics also finds, with a wide scatter. That changes its energy above the hull only where elemental Sn is a competing phase."], "values": {"formation_energy_eV_per_atom": -0.578, "energy_above_hull_meV_per_atom": 43, "cohesive_energy_eV_per_atom": 5.27, "band_gap_eV": 0.0, "states_at_fermi_level_per_eV_per_atom": 0.42, "unenhanced_sommerfeld_coefficient_mJ_per_K2_per_mol_of_atoms": 0.98, "density_g_per_cm3": 6.02, "volume_Å3_per_atom": 17.38, "magnetic_order": "none", "formation_energy_with_spin_orbit_eV_per_atom": -0.579, "band_gap_with_spin_orbit_eV": 0.0, "states_at_fermi_level_with_spin_orbit_per_eV_per_atom": 0.42, "dimensions_of_bonding": 3, "is_polar": false, "nearest_neighbours_Å": {"Ti–C": 2.07, "Ti–Sn": 2.87}, "neighbours": {"Ti1": "2 C at 2.07 Å (180° apart), 8 Ti (4 at 2.92 and 4 at 2.97 Å) and 4 Sn at 2.95 Å", "Ti2": "1 C at 2.14 Å, 5 Sn (1 at 2.87 and 4 at 2.92 Å) and 4 Ti at 2.97 Å", "Sn": "9 Ti (1 at 2.87, 4 at 2.92 and 4 at 2.95 Å)", "C": "6 Ti (4 at 2.07 and 2 at 2.14 Å) [CTi₆ octahedron]"}, "lowest_mixture_of_other_formulas": [{"formula": "Ti5Sn3", "space_group": "P6_3/mcm", "share_of_atoms": 0.381, "formation_energy_eV_per_atom": -0.388, "structure_is_from": "the Materials Project"}, {"formula": "Ti2SnC", "space_group": "P6_3/mmc", "share_of_atoms": 0.381, "formation_energy_eV_per_atom": -0.8, "structure_is_from": "the Materials Project"}, {"formula": "Ti3SnC", "space_group": "Cmcm", "share_of_atoms": 0.238, "formation_energy_eV_per_atom": -0.708, "structure_is_from": "Alexandria"}], "energy_above_that_mixture_meV_per_atom": 43}, "structure": {"cell": {"a": 4.133, "c": 14.242}, "sites": [["Ti", "4c", 0, 0.5, 0], ["Ti", "4e", 0, 0, 0.1501], ["Sn", "4e", 0, 0, 0.3517], ["C", "2a", 0, 0, 0]], "relaxed_in": "r²SCAN", "before_relaxation": {"source": "a calculated one from the Alexandria database", "space_group": "I4/mmm", "cell": {"a": 4.153, "c": 14.293}, "sites": [["Ti", "4c", 0, 0.5, 0], ["Ti", "4e", 0, 0, 0.1492], ["Sn", "4e", 0, 0, 0.3513], ["C", "2a", 0, 0, 0]]}}, "notes_on_the_results": {"notes": ["The formation energy is relative to ω-Ti (lower in r²SCAN than its usual form), grey Sn and graphite.", "No lower state came from starting with parallel spins."]}, "run_times": {"relaxation_and_ground_state": ["The learned potential PET-MAD, first guess at the structure, which DFT may not use (7 atoms): 12 s on 4 vCPUs (AMD EPYC).", "r²SCAN single point, 5 runs (7 atoms): from 7 s (288 k-points, light settings) to 13 s (800 k-points) on 4 vCPUs (AMD EPYC), summing to 47 s.", "r²SCAN relaxation (7 atoms, 400 k-points, 5 steps): 16 s on 4 vCPUs (AMD EPYC).", "r²SCAN single point with band energies (7 atoms, 400 k-points, bands at 172 k-points): 18 s on 4 vCPUs (AMD EPYC).", "r²SCAN single point with density of states (7 atoms, 147 k-points, 1,176-point k-mesh for the density of states): 14 s on 4 vCPUs (AMD EPYC).", "r²SCAN+SOC single point with density of states (7 atoms, 147 k-points, 1,176-point k-mesh for the density of states): 10 s on 16 vCPUs (AMD EPYC).", "Together these used 9.8 vCPU-minutes."]}}